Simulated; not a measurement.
{"formula": "ZnGaON", "space_group": "Pmc2_1", "property": "phonon spectrum", "method": {"name": "harmonic phonons by finite displacements in r²SCAN", "program": "The DFT code for the forces and phonopy 4.13 for the interpolation, with our own scripts for the force constants and sums", "known_error": "In our tests of r²SCAN on insulators without moments, the highest optical frequency at Γ, without any longitudinal shift, was typically 1.3% from the measured one (91 crystals) and the entropy at 298 K 1.2% (62), with nine in ten within about 6 and 4%, but one soft polar mode was 30% too low."}, "notes": ["The force constants are from frozen waves at 12 distinct wavevectors, on a superlattice that is at least 10 Å across.", "The LO–TO splitting is from Born charges and ε∞ found by perturbation theory with r²SCAN.", "The optical frequencies at Γ are without the shift of the longitudinal modes.", "The sums over the modes are given whether or not the crystal survives to each temperature, and leave out anharmonicity and thermal expansion.", "An instability between the calculated wavevectors could be missed, as could a weak one to a uniform strain.", "The Debye temperature is that of a Debye spectrum with the same mean frequency, and can lie far from the usual one, which rests on the sound waves.", "The dispersion's lines are in the reciprocal axes of the conventional cell, and run from Γ up to the wave that doubles the primitive cell. A point with * is interpolated, which is least sure for the lowest branches, and can make a real mode imaginary. At ζ = 0 the longitudinal modes have their shift for that direction.", "Wavevectors q are in the reciprocal axes of the conventional cell.", "The remaining notes are on the crystal's structure and ground state.", "The gap of an oxide of Zn, Cd, In or tetravalent Sn in r²SCAN is often half the real one."], "structure": {"cell": {"a": 3.227, "b": 5.541, "c": 5.229}, "sites": [["Zn", "2a", 0, 0.175, 0], ["Ga", "2b", 0.5, 0.3482, 0.4839], ["O", "2a", 0, 0.1805, 0.6009], ["N", "2b", 0.5, 0.3368, 0.1234]], "relaxed_in": "r²SCAN", "starting_structure": "a calculated one from the Materials Project"}, "values": {"has_imaginary_modes": false, "highest_frequency_cm-1": 751, "optical_frequencies_at_gamma_cm-1": [110, 112, 121, 145, 162, 186, 247, 272, 301, 370, 407, 414, 422, 444, 457, 546, 569, 615, 637, 689, 714], "highest_longitudinal_frequency_at_gamma_cm-1": 751, "frequencies_at_zone_boundary_cm-1": {"q = (0, 1/2, 0)": [69, 74, 98, 105, 137, 153, 170, 186, 187, 204, 233, 286, 380, 412, 421, 427, 499, 540, 548, 565, 620, 684, 692, 722], "q = (0, 0, 1/2)": [86, 86, 87, 87, 134, 134, 146, 146, 203, 203, 289, 289, 415, 415, 420, 420, 474, 474, 557, 557, 633, 633, 735, 735], "q = (1/2, 1/2, 0)": [101, 112, 129, 144, 152, 163, 182, 219, 266, 272, 278, 304, 376, 415, 443, 462, 470, 501, 606, 638, 639, 655, 671, 697], "q = (0, 1/2, 1/2)": [109, 109, 131, 131, 138, 138, 149, 149, 217, 217, 254, 254, 407, 407, 427, 427, 520, 520, 555, 555, 640, 640, 724, 724], "q = (1/2, 0, 1/2)": [117, 117, 141, 141, 168, 168, 182, 182, 276, 276, 293, 293, 387, 387, 475, 475, 494, 494, 612, 612, 647, 647, 694, 694], "q = (1/2, 1/2, 1/2)": [124, 124, 133, 133, 143, 143, 154, 154, 293, 293, 309, 309, 394, 394, 454, 454, 474, 474, 615, 615, 646, 646, 694, 694], "q = (1/2, 0, 0)": [128, 148, 148, 150, 166, 174, 205, 211, 246, 252, 261, 294, 378, 419, 461, 485, 489, 542, 601, 619, 633, 662, 672, 696]}, "dispersion_cm-1": {"(ζ, 0, 0)": {"ζ = 0": [0, 0, 0, 110, 112, 121, 145, 163, 186, 247, 272, 301, 370, 407, 422, 444, 457, 512, 546, 615, 637, 650, 689, 714], "ζ = 1/8*": [41, 43, 84, 119, 132, 143, 150, 175, 189, 243, 269, 298, 371, 408, 431, 452, 459, 521, 566, 613, 635, 654, 687, 711], "ζ = 1/4": [80, 86, 136, 150, 154, 161, 183, 189, 210, 238, 260, 292, 374, 412, 443, 466, 473, 537, 602, 607, 629, 659, 681, 706], "ζ = 3/8*": [111, 122, 150, 161, 166, 168, 204, 209, 229, 250, 256, 292, 377, 417, 454, 479, 487, 544, 603, 620, 628, 662, 674, 699], "ζ = 1/2": [128, 148, 148, 150, 166, 174, 205, 211, 246, 252, 261, 294, 378, 419, 461, 485, 489, 542, 601, 619, 633, 662, 672, 696]}, "(0, ζ, 0)": {"ζ = 0": [0, 0, 0, 110, 112, 121, 146, 162, 186, 252, 272, 304, 370, 414, 414, 422, 457, 546, 547, 569, 615, 684, 689, 723], "ζ = 1/8*": [20, 25, 51, 109, 119, 122, 142, 161, 189, 248, 268, 302, 372, 414, 415, 423, 462, 546, 546, 569, 616, 684, 689, 723], "ζ = 1/4*": [41, 47, 98, 107, 124, 127, 148, 159, 196, 234, 256, 296, 376, 413, 418, 425, 475, 545, 547, 567, 618, 684, 690, 723], "ζ = 3/8*": [60, 65, 102, 112, 133, 142, 155, 170, 202, 212, 242, 289, 379, 413, 420, 426, 491, 542, 548, 566, 619, 684, 691, 722], "ζ = 1/2": [69, 74, 98, 105, 137, 153, 170, 186, 187, 204, 233, 286, 380, 412, 421, 427, 499, 540, 548, 565, 620, 684, 692, 722]}, "(0, 0, ζ)": {"ζ = 0": [0, 0, 0, 110, 112, 121, 145, 162, 194, 247, 273, 301, 407, 414, 422, 424, 444, 504, 546, 569, 633, 637, 714, 751], "ζ = 1/8*": [25, 25, 57, 109, 110, 123, 142, 161, 185, 249, 277, 298, 407, 415, 422, 423, 446, 502, 547, 568, 633, 637, 716, 750], "ζ = 1/4*": [48, 49, 104, 105, 113, 129, 135, 158, 167, 249, 284, 291, 409, 416, 421, 422, 453, 495, 549, 566, 632, 636, 720, 747], "ζ = 3/8*": [69, 69, 98, 99, 131, 137, 146, 153, 163, 234, 288, 289, 412, 418, 419, 421, 462, 485, 553, 562, 632, 634, 727, 742], "ζ = 1/2": [86, 86, 87, 87, 134, 134, 146, 146, 203, 203, 289, 289, 415, 415, 420, 420, 474, 474, 557, 557, 633, 633, 735, 735]}}, "density_of_states": {"bin_width_cm-1": 40, "percent_of_modes": [0, 1, 8, 15, 9, 4, 7, 5, 0, 4, 6, 9, 5, 2, 2, 9, 5, 6, 2]}, "mean_frequency_cm-1": 363, "mean_frequency_by_element_cm-1": {"Zn": 186, "Ga": 233, "O": 433, "N": 598}, "debye_temperature_of_the_mean_frequency_K": 696, "widest_gap_cm-1": 58, "branch_groups": [{"branches": 12, "range_cm-1": [0, 312], "kinetic_energy_percent": {"Zn": 47, "Ga": 44}}, {"branches": 12, "range_cm-1": [370, 751], "kinetic_energy_percent": {"O": 46, "N": 46}}], "zero_point_energy_meV_per_atom": 67.4, "vibrational_free_energy_meV_per_atom": {"50 K": 67, "100 K": 66, "200 K": 57, "298 K": 40, "600 K": -46, "1000 K": -215}, "vibrational_entropy_J_per_K_mol_atoms": {"50 K": 1.1, "100 K": 4.8, "200 K": 12.6, "298 K": 19.4, "600 K": 34.3, "1000 K": 46.4}, "isochoric_heat_capacity_J_per_K_mol_atoms": {"50 K": 2.9, "100 K": 8.0, "200 K": 14.9, "298 K": 18.9, "600 K": 23.0, "1000 K": 24.2}, "isochoric_specific_heat_at_298_K_J_per_g_K": 0.457, "mean_on_site_force_constant_N_per_m": {"Zn": 174, "Ga": 297, "O": 186, "N": 314}, "rms_displacement_along_one_axis_at_298_K_Å": {"Zn": 0.077, "Ga": 0.067, "O": 0.073, "N": 0.072}, "rms_displacement_along_one_axis_at_0_K_Å": {"Zn": 0.041, "Ga": 0.037, "O": 0.052, "N": 0.05}, "rms_displacement_by_axis_at_298_K_Å": {"Zn": {"a": 0.073, "b": 0.076, "c": 0.083}, "Ga": {"a": 0.067, "b": 0.067, "c": 0.067}, "O": {"a": 0.071, "b": 0.071, "c": 0.075}, "N": {"a": 0.072, "b": 0.072, "c": 0.071}}}, "ground_state": {"method": "r²SCAN", "program": "dft", "energy_above_hull_meV_per_atom": 76, "magnetic_order": "none"}, "notes_on_the_results": {"notes": ["The zone's boundary is listed only where a wave doubles the cell. The softest mode there has 54% of its kinetic energy on Ga and 30% on Zn, and moves the atoms mostly along c.", "The remaining notes are on the crystal's structure and ground state.", "The crystal lies 76 meV per atom above another structure of this formula, one from our own calculations in space group P3m1."]}, "run_times": {"this_property": ["r²SCAN single point (8 atoms, 576 k-points): 16 s on 4 vCPUs (AMD EPYC).", "r²SCAN single point, 88 runs: from 8 s (8 atoms, 576 k-points) to 52 s (32 atoms, 144 k-points) on 16 vCPUs (AMD EPYC), summing to 35 min.", "r²SCAN DFPT permittivity and Born charges with their ground state (8 atoms, 224 k-points, further k-points of its own for the field's response): 85 s on 4 vCPUs (Intel Xeon Platinum 8488C).", "phonopy, phonon spectrum and thermal properties from given force constants (8 atoms): 3 s on 4 vCPUs (AMD EPYC).", "phonopy, phonon density of states from given force constants (8 atoms): 2 s on 4 vCPUs (AMD EPYC).", "phonopy, phonon dispersion from given force constants (8 atoms): 2 s on 4 vCPUs (AMD EPYC).", "Together these used 9.4 vCPU-hours."]}}